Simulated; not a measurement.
{"property": "adsorption energy", "adsorbate": "Ta(NMe2)5", "adsorbate_name": "pentakis(dimethylamido)tantalum", "adsorbate_formula": "C10H30N5Ta", "surface": "bare rutile TiO₂(110)", "series": ["Adsorption of compounds of Ta on bare rutile TiO₂(110), changing the ligands", "Adsorption of Ta(NMe2)5 on rutile TiO₂(110), changing how the surface is ended"], "definition": "The energy of the slab with one adsorbate, less those of the relaxed clean slab and the free adsorbate, so that a negative one means binding. It has no zero-point, thermal or spin–orbit term.", "method": "Plane-wave PAW DFT, with a dipole correction and Gaussian smearing of 0.01 eV, extrapolated to none. r²SCAN+rVV10 relaxed the slabs at a cutoff of 570 eV with a shifted 2×2 mesh. rev-vdW-DF2, RPBE-D3 and HSE06-D3 are self-consistent single points on those structures, at 510 eV. D3 is the dftd3 library's, with zero damping for RPBE and Becke–Johnson damping for HSE06. The free adsorbate is in a box, at Γ, relaxed from a conformer that the learned potential OrbMol chose. The DFT code's cutoffs are the middle of a smooth edge, and its single points have its search for lower electronic states. The slab's runs have no spin, and that with the adsorbate was tested for a magnetic state. This state may have a partly filled band, so it and the clean slab also had single points with a shifted 4×4 mesh. Those move its energy in r²SCAN+rVV10 only by 0.00 eV, and the first mesh's values are kept.", "slab": "The slab was cut from the bulk crystal, with 3 trilayers, of which the lowest is held. Its back has split water, which stands in for the crystal below. Its cell has 78 O, 12 H and 36 Ti, and one adsorbate on one side, which is 0.87 per nm².", "search": "The learned potential PET-MAD with D3 and another learned potential proposed poses from 240 starts and 48 further moves. DFT took a few steps in 10 trials, and went on to relax 4. The search was for the whole molecule, and didn't look for its reactions, whose products may lie much lower. Starts were put in contact, so a barrier may lie between the gas and a structure here.", "known_errors": "Against 25 measured energies of small molecules on bare MgO, TiO₂ and ZnO, r²SCAN+rVV10 passed our check. It missed them by 0.12 eV on average (20% of their mean), always binding too strongly, and changes between like cases by 0.08 eV (23%). The other methods' errors in the energies were 9% in rev-vdW-DF2, 17% in RPBE-D3, 24% in HSE06-D3 and 19% in ωB97M-V. None of those adsorbates had Ta, so this case counts as unchecked. In 76 adsorptions of molecules on silicon and, less often, its oxide and nitride, mostly weak ones, the mean differences from our values corrected to CCSD(T) were 8% (0.05 eV) for r²SCAN+rVV10, 10% for rev-vdW-DF2, 12% for ωB97M-V, 15% for RPBE-D3 and 17% for HSE06-D3. In 70 random cases, two searches that were at least as thorough as this one differed by over 0.05 eV in five (by up to 1.2 eV, or about 50%), and in a sixth only one of them found a minimum with the molecule whole. So a lower structure is missed in a few per cent or more. In 25 cases, 1.3 to 2 times the area moved the energy by 0.02 eV on average (1%), and 0.19 at most. In 27 cases on nine crystalline faces, a slab half as thick again moved it by 0.01 eV on average (1%) and 0.08 at most, but on rutile TiO₂(110) the thickness moved it by up to 0.3 eV (12%).", "notes": ["Binding on this face swings with the number of layers. On the bare slab, split water is bound about 0.1 eV (8%) more strongly than the mean for six and seven layers, and NH₃ within 2% of it. The slab's highest filled level lies in its lower half, about 0.3 eV inside the upper half's gap."], "doubts": ["Some of these results are doubtful; see the notes after them."], "adsorption_energy_eV": {"r²SCAN+rVV10": -1.18, "rev-vdW-DF2": -0.98, "RPBE-D3": -1.21, "HSE06-D3": -1.45}, "agreement": "The 4 functionals agree on the sign. They span 0.47 eV, or 40% of r²SCAN+rVV10's value.", "log10_of_the_desorption_rate_per_s": {"about": "Only an estimate, which takes the binding energy for the barrier. Its prefactor of 1e16 per second is assumed, and could be off by two or three powers of ten. Each 0.1 eV of error in the energy is about another, and r²SCAN+rVV10 mostly binds too strongly, so the true rate is probably higher, and may lie outside the range. A reaction may come first.", "150 °C": {"r²SCAN+rVV10": 2, "range_over_the_functionals": [-1, 4]}, "300 °C": {"r²SCAN+rVV10": 6, "range_over_the_functionals": [3, 7]}}, "in_r²SCAN+rVV10": {"geometry": {"about": "A bond here is a distance within 0.4 Å of the sum of two covalent radii, or 0.3 Å with H, and a partial one within about 0.7 Å.", "binding": "Its H is near enough to the surface's Ti for a long or partial bond.", "bonds_to_the_surface": {"adsorbate H (which had bonds to 1 C) to surface Ti (which had bonds to 5 O)": {"ang": [2.24], "bond_index_ICOBI": [0.05]}}, "height_of_its_lowest_C_over_the_outermost_O_ang": 1.64, "its_most_changed_bonds_free_and_adsorbed_ang": {"Ta–N": [[2.026, 2.072], [2.042, 2.023], [1.985, 1.967], [2.042, 2.059]], "C–H": [[1.1, 1.125], [1.101, 1.119], [1.091, 1.086], [1.091, 1.087]], "C–N": [[1.448, 1.428], [1.444, 1.456], [1.445, 1.456], [1.445, 1.436]]}, "largest_move_in_the_slab_but_for_H_ang": {"O": 0.04}, "shortest_distance_to_its_periodic_images_ang": 3.31}, "parts_of_the_energy_eV": {"straining_the_slab": 0.06, "straining_the_adsorbate": 0.14, "between_its_periodic_images_without_the_slab": -0.05, "joining_the_two_in_those_shapes": -1.33}, "rVV10's_term_within_the_whole_eV": -0.8, "bader_charges_e": {"net_on_the_adsorbate's_atoms": 0.13, "at_its_closest_bonds_before_and_after": {"adsorbate H (which had bonds to 1 C)": [-0.03, -0.1], "surface Ti (which had bonds to 5 O)": [2.33, 2.32]}}, "dipole_of_the_free_adsorbate_debye": 0.68, "shift_of_the_vacuum_level_on_adsorption_eV": -1.02, "other_relaxed_structures": [{"binding": "1 of its H is bonded to 1 Ti of the surface.", "closest_bonds": ["adsorbate H (which had bonds to 1 C) to surface Ti (which had bonds to 5 O), 2.19 Å"], "energy_from_the_same_zero_eV": -1.15}, {"binding": "1 of its N is bonded to 1 Ti of the surface.", "closest_bonds": ["adsorbate N (which had bonds to 2 C and 1 Ta) to surface Ti (which had bonds to 5 O), 2.27 Å"], "energy_from_the_same_zero_eV": -1.06}], "structure": {"about": "In Å, from the slab's nearest atom, with z along the outward normal.", "cell_ang": [[10.972, 0.0, 0.0], [3.312, 10.46, 0.0], [0.0, 0.0, 34.0]], "adsorbate": ["Ta -2.34 0.31 3.73", "C -1.29 2.50 1.70", "N -1.99 2.18 2.91", "C -2.72 3.34 3.39", "H -0.59 3.34 1.82", "H -0.76 1.64 1.31", "H -2.02 2.87 0.92", "H -3.23 3.11 4.32", "H -3.47 3.69 2.66", "H -2.03 4.18 3.56", "C -5.35 -0.41 3.21", "N -4.19 0.39 2.84", "C -4.52 1.14 1.66", "H -6.21 0.25 3.44", "H -5.14 -1.03 4.08", "H -5.67 -1.08 2.40", "H -3.77 1.89 1.44", "H -5.50 1.63 1.72", "H -4.59 0.43 0.80", "C 0.10 -1.43 2.85", "N -0.42 -0.14 3.29", "C 0.70 0.80 3.34", "H -0.71 -2.14 2.69", "H 0.80 -1.84 3.59", "H 0.64 -1.32 1.90", "H 1.46 0.44 4.05", "H 0.37 1.79 3.66", "H 1.19 0.89 2.36", "C -3.67 0.76 6.40", "N -2.46 0.89 5.61", "C -1.38 1.50 6.35", "H -4.47 0.31 5.81", "H -4.02 1.75 6.74", "H -3.49 0.14 7.28", "H -1.14 0.92 7.25", "H -0.48 1.56 5.74", "H -1.64 2.52 6.67", "C -2.14 -2.36 5.13", "N -2.72 -1.67 3.99", "C -3.28 -2.63 3.07", "H -1.71 -1.66 5.84", "H -2.90 -2.96 5.65", "H -1.34 -3.06 4.82", "H -2.52 -3.36 2.74", "H -4.09 -3.22 3.54", "H -3.67 -2.15 2.18"], "nearest_atoms_of_the_slab": ["O 0.00 0.00 0.00", "Ti -4.30 0.87 -1.38", "Ti -1.91 2.60 -1.38", "O -4.78 -1.01 -1.13", "O -2.39 -1.73 0.02", "O -6.23 0.97 -1.12", "O -6.21 3.47 0.02", "O -1.44 4.47 -1.10", "O -3.83 2.72 -1.12", "O 0.01 2.50 -1.12", "O 2.38 1.73 0.02", "O -4.76 -3.49 0.03", "O -2.38 0.75 -1.11", "O -3.82 5.21 0.03", "Ti 1.20 0.86 -1.07", "Ti -3.57 -2.62 -1.05", "O 0.00 -2.51 -1.08", "Ti -6.68 -0.88 -1.43", "Ti -1.19 -0.88 -1.06", "O 2.38 -0.77 -1.09", "Ti -7.41 2.61 -1.05", "Ti 0.46 4.35 -1.42", "Ti -5.02 4.36 -1.05", "Ti 1.92 -2.62 -1.42", "Ti -2.64 6.09 -1.04"]}}, "orbital_levels_from_the_vacuum_eV": {"about": "A thin slab's edges differ from a thick crystal's, and may be those of either face. An empty level within 1.2 eV of the vacuum is left out.", "r²SCAN+rVV10": {"clean_slab_over_the_whole_zone": {"highest_filled": -7.53, "lowest_empty": -5.3}, "free_adsorbate": {"highest_filled": -4.47}, "clean_slab_on_the_mesh": {"highest_filled": -7.59, "lowest_empty": -5.22}, "with_the_adsorbate_on_the_mesh": {"highest_filled": -4.47, "lowest_empty": -4.19, "shares_of_those_on_the_adsorbate": [0.99, 0.0]}}, "HSE06": {"clean_slab_over_the_whole_zone": {"highest_filled": -8.26, "lowest_empty": -4.88}, "free_adsorbate": {"highest_filled": -5.08}, "clean_slab_on_the_mesh": {"highest_filled": -8.33, "lowest_empty": -4.82}, "with_the_adsorbate_on_the_mesh": {"highest_filled": -5.05, "lowest_empty": -3.98, "shares_of_those_on_the_adsorbate": [0.99, 0.0]}}}, "notes_on_the_results": {"doubts": ["With the adsorbate the slab has little or no gap in r²SCAN+rVV10, so the energy may depend more than usual on the cell, the mesh and the functional."]}, "runs_below": "They are those on the slab with its adsorbate, and any that ran out of memory. The references' had like inputs, and are left out with their warnings. The first steps were stopped after six on purpose, which the DFT code can call a failure.", "run_times": ["run in the DFT code that needed more memory: 96 s on 8 vCPUs (AMD EPYC).", "relaxations with a learned potential, and not DFT (172 atoms): 75 s on one shared H100.", "search for poses with the learned potential PET-MAD-S 1.6.0 and D3 (172 atoms): 3,591 s on 16 vCPUs (AMD EPYC).", "r²SCAN+rVV10 first steps from several poses in the DFT code, 3 runs (172 atoms): 687 to 1,777 s each on 8 vCPUs (AMD EPYC).", "r²SCAN+rVV10 relaxation, 4 runs (172 atoms): 436 to 2,396 s each on 8 vCPUs (AMD EPYC, Intel Xeon).", "r²SCAN+rVV10 single point, 3 runs (172 atoms): 326 to 1,348 s each on 16 vCPUs (AMD EPYC, Intel Xeon).", "rev-vdW-DF2 and RPBE single points (172 atoms): 200 s on 8 vCPUs (AMD EPYC).", "HSE06 single point (172 atoms): 2,475 s on 16 vCPUs (Intel Xeon).", "r²SCAN+rVV10 single point (172 atoms): 727 s on 32 vCPUs (Intel Xeon)."]}